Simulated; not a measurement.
{"formula": "Ca2RhSbO6", "space_group": "P2_1/c", "property": "dielectric response", "method": {"name": "r²SCAN perturbation theory, at 0 K", "program": "dft", "known_error": "In our tests against measurements, in r²SCAN, electronic permittivities over 5, in transition metals' compounds, were typically 16% too high (12 crystals), and static ones under 20 in those compounds were 13% off (10, mostly measured at room temperature)."}, "notes": ["In our tests on crystals that have gaps under 1.5 eV and no Pb or Bi, the electronic permittivity was up to 40% off.", "The indices and the reflectance, at normal incidence, hold well below the gap and above the vibrations, and the polarisability is by Clausius and Mossotti's relation. A single permittivity is a mean over directions, and the single index and the reflectance follow from the mean electronic permittivity. The principal indices are listed lowest first, and the birefringence is their spread.", "Tensors have x along a and y in the plane of a and b, and a Born tensor is that of the atom at its site's listed position, with a row for each direction of the field. An element's sites are numbered in the structure's order.", "The listed frequencies are harmonic, at Γ and transverse, with each degenerate set given once. Stability away from Γ wasn't calculated.", "The values leave out spin–orbit coupling.", "The remaining notes are on the crystal's structure and ground state.", "In our tests on compounds of Rh, Ir, Pd, Pt or Au with oxygen or a halogen, the gap in r²SCAN was typically 30 to 50% narrower than HSE06's, which may itself be too wide."], "caution": "Some of these results are doubtful; see the notes after them.", "values": {"static_permittivity": 13.9, "electronic_permittivity": 5.71, "ionic_permittivity": 8.2, "refractive_index": 2.39, "principal_refractive_indices": [2.368, 2.389, 2.413], "birefringence": 0.045, "reflectance_below_the_gap": 0.168, "electronic_polarisability_Å3_per_formula_unit": 17.1, "static_permittivity_tensor": [[13.3, 0, 0.1], [0, 13.0, 0], [0.1, 0, 15.4]], "electronic_permittivity_tensor": [[5.61, 0, 0.01], [0, 5.82, 0], [0.01, 0, 5.71]], "born_charges_e": [{"site": "Ca", "mean": 2.49, "tensor": [[2.52, 0.13, -0.06], [0.25, 2.51, -0.05], [0, -0.12, 2.43]]}, {"site": "Rh", "mean": 2.44, "tensor": [[2.46, 0.26, -0.32], [-0.18, 2.5, 0], [0.42, 0.15, 2.35]]}, {"site": "Sb", "mean": 5.59, "tensor": [[5.57, 0.66, 1.05], [-0.71, 5.7, 0.05], [-0.85, -0.4, 5.5]]}, {"site": "O1", "mean": -2.15, "tensor": [[-2.27, 0.82, 0.01], [0.95, -2.68, -0.21], [0.12, -0.16, -1.52]]}, {"site": "O2", "mean": -2.19, "tensor": [[-2.52, -0.97, -0.02], [-0.83, -2.48, -0.08], [0.22, 0, -1.56]]}, {"site": "O3", "mean": -2.16, "tensor": [[-1.74, 0.05, -0.29], [0.14, -1.45, -0.09], [-0.12, 0.02, -3.28]]}], "infrared_active_frequencies_cm-1": [104, 133, 156, 168, 179, 188, 192, 209, 214, 231, 235, 260, 268, 281, 281, 287, 291, 326, 327, 346, 382, 426, 443, 447, 453, 455, 502, 579, 586, 603, 609, 614, 616], "permittivity_that_each_adds": [0.03, 0.26, 0.09, 0.41, 0.0, 0.03, 1.07, 0.89, 0.22, 0.08, 0.01, 0.28, 0.41, 0.03, 0.17, 0.13, 0.04, 0.21, 0.03, 0.97, 0.02, 0.0, 0.51, 0.26, 0.0, 0.65, 0.14, 0.0, 0.54, 0.01, 0.41, 0.01, 0.31], "other_optical_frequencies_cm-1": [161, 170, 176, 189, 192, 233, 235, 261, 267, 279, 304, 367, 381, 395, 436, 452, 458, 484, 620, 620, 628, 673, 698, 699], "highest_polar_longitudinal_frequency_cm-1": 701}, "structure": {"cell": {"a": 5.426, "b": 5.597, "c": 9.377, "beta": 124.48}, "sites": [["Ca", "4e", 0.2317, 0.0582, 0.7482], ["Rh", "2a", 0, 0, 0], ["Sb", "2d", 0.5, 0, 0.5], ["O", "4e", 0.1517, 0.1952, 0.4496], ["O", "4e", 0.2524, 0.7076, 0.445], ["O", "4e", 0.3572, 0.0344, 0.2539]], "relaxed_in": "r²SCAN", "starting_structure": "a calculated one from the Alexandria database"}, "ground_state": {"method": "r²SCAN", "program": "dft", "energy_above_hull_meV_per_atom": 26, "magnetic_order": "none"}, "notes_on_the_results": {"notes": ["The k-mesh may be coarse for the vibrations. It wasn't refined further, since a small error in their forces would change the static permittivity by under 4%.", "The least direct gap is only 1.26 eV in r²SCAN, whose gaps are usually too narrow, so the electronic permittivity and the figures that grow with it may be too large. In our tests r²SCAN's ε∞ was 7% above measurement in GaAs, but 29% in Cu₂O, whose band edge has d states.", "Of the 8.20 that the ions add to the mean permittivity, 1.07 comes from the vibration at 192 cm⁻¹ (kinetic energy 60% Ca, 20% Rh and 11% O), 0.97 from that at 346 cm⁻¹ (73% O, 11% Rh and 10% Sb) and 0.89 from that at 209 cm⁻¹ (62% Ca, 22% O and 11% Rh). The lowest vibration that adds 0.1 or more is at 133 cm⁻¹ (48% Sb, 24% O and 20% Rh), and adds 0.26. The polar vibrations' mean frequency, weighted by what each adds and taken over inverse squares, is 255 cm⁻¹.", "The lowest optical vibration's kinetic energy is 36% Sb, 27% O, 22% Ca and 15% Rh, and the highest one's 100% O.", "The structure's symmetry forbids piezoelectricity."]}, "run_times": {"this_property": ["r²SCAN DFPT Γ-point phonons, permittivity and Born charges with their ground state (20 atoms, 96 k-points, further k-points of its own for the field's response): 78 s on 16 vCPUs (AMD EPYC)."]}}